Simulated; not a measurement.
{"formula": "ErSI", "space_group": "Pmmn", "property": "band gap", "method": {"name": "HSE06, without phonons or spin–orbit coupling, but for the values that name the coupling", "program": "our DFT code", "known_error": "In our tests on six semiconductors with 4f electrons in the core, HSE06's gap was narrower than the measured one, mostly an edge of absorption, by 0.35 eV on average and by up to 0.6."}, "notes": ["Real 4f levels can lie within the gap, and absorb light below it.", "The remaining notes are on the crystal's structure and ground state.", "Er is calculated as trivalent, with its 4f electrons held in the core, so their moment and levels are left out. Its PAW file is pslibrary's, regenerated with an added f projector that was set by agreement with VASP.", "The ground state's values with spin–orbit coupling are our DFT code's without it, plus the changes that VASP finds in r²SCAN, since our DFT code can't add it with our PAW files that hold 4f electrons in the core."], "caution": "The crystal's structure or ground state is in some doubt; see the notes after the results.", "structure": {"origin_choice": 2, "cell": {"a": 4.11, "b": 5.286, "c": 9.118}, "sites": [["Er", "2a", 0.25, 0.25, 0.12], ["S", "2b", 0.25, 0.75, 0.073], ["I", "2b", 0.25, 0.75, 0.6405]], "relaxed_in": "r²SCAN+rVV10", "starting_structure": "a calculated one, made by putting other elements into a structure from the Materials Project or the Crystallography Open Database and relaxing it with the learned potential PET-OMat"}, "values": {"band_gap_eV": 3.46, "gap_type": "direct", "valence_top_at": "Γ", "conduction_bottom_at": "Γ", "least_direct_gap_eV": 3.46, "band_gap_with_spin_orbit_eV": 3.27, "least_direct_gap_with_spin_orbit_eV": 3.27}, "ground_state": {"method": "r²SCAN+rVV10", "program": "our DFT code", "energy_above_hull_meV_per_atom": 0, "band_gap_eV": 2.92, "band_gap_with_spin_orbit_eV": 2.73, "magnetic_order_without_4f_moments": "none"}, "notes_on_the_results": {"notes": ["The gap with spin–orbit coupling is HSE06's, less the 0.19 eV that the coupling takes from the gap in VASP's r²SCAN on this structure. That is only an estimate, and may be too wide, since VASP's band edges weren't searched for. The least direct gap with it is estimated in the same way. The coupling can't be added in our DFT code, since our PAW files with 4f electrons in the core are only scalar-relativistic.", "The remaining notes are on the crystal's structure and ground state.", "Learned potentials relaxed some other structures of this formula and put them higher, and DFT didn't calculate them, so one may still be lower.", "The ground state's band edges weren't searched for again with spin–orbit coupling, so its gap with that may be too wide."]}, "run_times": {"this_property": ["Our DFT code, HSE06 single point with band energies (6 atoms, 64 k-points, bands at 4 k-points): 67 s on 16 vCPUs (Intel Xeon)."]}}